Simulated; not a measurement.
{"formula": "KIr4O8", "space_group": "C2/m", "property": "altermagnetism and spin splitting", "method": {"name": "r²SCAN", "program": "dft", "known_error": "Its classing of a given order agreed with a second analysis for all 137 antiferromagnets in our tests, so it is as sure as the calculated order and structure."}, "notes": ["These values belong to the calculated collinear order, which may well not be the real one, and another order would have others.", "The values leave out spin–orbit coupling.", "The remaining notes are on the crystal's structure and ground state.", "A real form can lie above another if it is made at high pressure or temperature. DFT can also misrank two forms, as r²SCAN puts rutile above anatase, and hcp Co above bcc.", "Without a U, r²SCAN can turn an insulating oxide or halide with moments into a metal.", "The magnetic orders were compared without spin–orbit coupling, which is strong on Ir, and can change which is lowest.", "r²SCAN can give a metal moments that are too large, or that the real one lacks, and can choose the wrong order."], "caution": "The crystal's structure or ground state is in some doubt; see the notes after the results.", "structure": {"cell": {"a": 14.167, "b": 3.181, "c": 9.915, "beta": 133.33}, "sites": [["K", "2a", 0, 0, 0], ["Ir", "4i", 0.1632, 0, 0.8136], ["Ir", "4i", 0.3547, 0, 0.5223], ["O", "4i", 0.1462, 0, 0.6005], ["O", "4i", 0.1593, 0, 0.361], ["O", "4i", 0.2108, 0, 0.0595], ["O", "4i", 0.4539, 0, 0.2882]], "relaxed_in": "r²SCAN", "starting_structure": "a calculated one from the Materials Project"}, "values": {"is_altermagnet": false, "largest_spin_moment_within_a_sphere_μB": 0.31}, "ground_state": {"method": "r²SCAN", "program": "dft", "energy_above_hull_meV_per_atom": 40, "magnetic_order": "antiferromagnetic", "kind_of_order_is_decided_in_this_method": false}, "notes_on_the_results": {"notes": ["In the calculated order, spins are opposed in all of the Ir1–Ir1 pairs at 3.13 Å and in none at 3.18 Å. An element's sites are numbered as they come in the structure. The real crystal's pattern can be another.", "It isn't an altermagnet, since a translation takes one spin's atoms to the other's, which makes the two spins' bands the same at every k-point. None of the orders that were searched is one.", "The remaining notes are on the crystal's structure and ground state.", "Another structure of this formula, a measured one (COD 4338122) in space group I4/m, lies 25 meV per atom below the crystal.", "The magnetic order is undecided, since the lowest states are too close to rank with confidence.", "Spin–orbit coupling takes the ground state's density of states at the Fermi level from 0.28 to 0.49 per eV per atom.", "Spin–orbit coupling takes the ground state's largest spin moment from 0.31 to 0.14 μB."]}}